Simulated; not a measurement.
{"formula": "MnV2TeO7", "space_group": "P-1", "property": "vacancy", "of": {"defect": "Mn vacancy", "charge": 0}, "method": {"name": "r²SCAN+U (U = 1.7 eV on Mn and 1 eV on V) supercell, relaxed in a fixed cell", "program": "dft", "known_error": ""}, "notes": ["It is in a ferromagnetic supercell of 88 atoms that repeats every 10.8 Å.", "With a U, the energy of elemental Mn has a shift that is fitted to measured formation enthalpies.", "In the compound the chemical potential of Mn is at most its element's, and wherever it is lower, the vacancy costs less by as much.", "Only the neutral defect was calculated, though in a crystal with a gap a charged one may cost less.", "The values leave out spin–orbit coupling.", "The remaining notes are on the crystal's structure and ground state.", "In our tests on oxides, the gap in r²SCAN with a U missed measured ones by 0.5 eV on average, and was about as often too wide as too narrow.", "r²SCAN+U can choose the wrong magnetic order, or give one to a crystal that really has none."], "values": {"formation_energy_with_its_atom_put_in_its_element_eV": 4.26, "element_as": "Mn's fitted energy", "change_of_net_moment_muB": -7.0}, "structure": {"cell": {"a": 6.71, "b": 6.906, "c": 7.843, "alpha": 94.22, "beta": 113.66, "gamma": 114.83}, "sites": [["Mn", "2i", 0.0573, 0.4322, 0.3213], ["V", "2i", 0.0081, 0.0671, 0.8268], ["V", "2i", 0.4737, 0.6129, 0.8306], ["Te", "2i", 0.4452, 0.8088, 0.2143], ["O", "2i", 0.0529, 0.1317, 0.3474], ["O", "2i", 0.1542, 0.7568, 0.2463], ["O", "2i", 0.2345, 0.0911, 0.0852], ["O", "2i", 0.2509, 0.595, 0.6173], ["O", "2i", 0.2888, 0.7251, 0.9417], ["O", "2i", 0.3224, 0.3181, 0.8667], ["O", "2i", 0.3538, 0.5147, 0.2457]], "relaxed_in": "r²SCAN+U (U = 1.7 eV on Mn and 1 eV on V)", "starting_structure": "a measured one from the Crystallography Open Database"}, "ground_state": {"method": "r²SCAN+U", "program": "dft", "energy_above_hull_meV_per_atom": 0, "magnetic_order": "ferromagnetic"}, "notes_on_the_results": {"notes": ["Relaxing moves the nearest atoms: 6 O by between 0.01 Å inwards and 0.32 Å outwards.", "The crystal's gap in r²SCAN+U is 1.38 eV, and the vacancy leaves 4.0 empty states in it, about 0.9 eV above the valence band.", "If Mn's charge in the crystal is +2, as was assumed, its vacancy leaves two holes. A U can hold them on single atoms, so relaxations were started with them on chosen atoms, and with none chosen. In the lowest, they go mainly to 1 V at 3.3 Å and 1 V at 3.9 Å from the empty site. The moment within those atoms' spheres is 0.1 μB, against 0.8 in the crystal. Of the three starts, one ended in that state. The start on 1 V at 3.1 Å and 1 V at 3.3 Å ended with them on 1 V at 3.1 Å and 1 V at 3.3 Å, 0.11 eV higher. The start on 1 V at 3.1 Å and 1 V at 4.3 Å ended with them on 1 V at 3.1 Å and 1 V at 4.3 Å, 0.26 eV higher. No start put a lone hole on a single anion. Other placements may be lower.", "A learned potential (PET-OMat) gave DFT its first guess, and found no other low minimum by pushing the atoms around this vacancy. Four further starting structures for DFT had a new bond between two of the vacancy's anions, or one anion moved into the empty site. Those gave no clearly lower form. Also relaxed: the same site from a starting structure with bonded anions, 0.10 eV higher (its largest move is O's 0.35 Å); the same site from a starting structure with an anion in the empty site, 0.14 eV higher (its largest move is O's 0.39 Å)."]}, "run_times": {"this_property": ["The learned potential PET-OMat, relaxations of a supercell with a vacancy (87 atoms, 1 defect position): 2.6 min on 16 vCPUs (AMD EPYC).", "r²SCAN+U single point, 10 runs (spin-polarised): from 13 s (22 atoms, 32 k-points) to 5.7 min (87 atoms, 8 k-points) on 16 vCPUs, summing to 23 min.", "r²SCAN+U relaxation in a fixed cell, 17 runs (8 k-points, spin-polarised): from 86 s (88 atoms, 6 steps) to 16 min (87 atoms, 24 steps) on 16 vCPUs, summing to 2.1 h.", "Together these used 40 vCPU-hours.", "Its runs, timed or not, include those on the perfect crystal, but not any shared ones behind its element's energy."]}}